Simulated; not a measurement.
{"material": "amorphous La₂Si₂O₇", "defect": "holes trapped by the film itself, singly and as a closed-shell pair", "method": "These results are calculated by density functional theory, in the hybrid HSE06 unless a key names another functional. The film is modelled by 6 periodic cells, with no surface, which were chosen from 8 for a low energy, a wide gap and few dangling bonds. First the learned potential PET-MAD-S 1.6 quenched them from the melt at about 70 K/ps, with springs to keep hot anions from pairing. r²SCAN then aged each by keeping whichever of over 100 local disturbances lowered it, and r²SCAN+rVV10 relaxed it to zero stress. Plain r²SCAN then relaxed its atoms once more. Each site is one cell, with the deepest trap that was found in it at each charge. A pair can lie elsewhere than a single carrier, or switch several bonds, so U needn't be one trap's. Our plane-wave PAW DFT code relaxed each charge at fixed volume and spin, first in r²SCAN (500 eV) from distorted starts and from the neighbouring charges' structures, and then in HSE06 (450 eV) from the best of those, at Γ. Spin–orbit coupling and zero-point motion are left out. Charged cells have Kumagai and Oba's correction, and vertical levels that of Gake et al., both in our own code, with the film's dielectric constants from perturbation theory in r²SCAN, at Γ in one to three of its cells.", "known_error": "In our tests, mostly on vacancies, H and main-group guests in oxides and nitrides, a site's thermodynamic level in HSE06 moved by 0.05 eV in VASP at the same structures (root mean square), by 0.2 in a cell four times as large, and by 0.2 with 60% more starts, which moved a mean of six sites by 0.1. Most hardly moved, and a few by 1 eV or more. Those starts moved HSE06's vertical levels by 0.4 eV, and formation energies in both HSE06 and r²SCAN by 0.2, apart from two sites in Si₃N₄. Where we compared them, HSE06's gaps of such cells lay from about 1.5 eV under measured ones (SiO₂ and AlN) to about 1 over (Nb₂O₅), so whether a level near an edge is in a real film's gap isn't settled.", "check_against_measurements": "In HSE06, eleven vertical levels in amorphous oxides were 0.9 eV from measured absorption, photoemission and detrapping energies (root mean square), which misses our bar of 0.6, though an absorption also has the attraction that these leave out. The error in a change was 1.2 eV, against 2.1 for predicting none. HSE06's thermodynamic levels in two silicate glasses failed against redox potentials in melts: under 80% of pairs were in order, and changes were worse than predicting none. A melt compensates each charge and these cells don't, and the errors follow the defect's charge, by about 1 eV for each unit.", "definitions": "A level is the Fermi level at which two relaxed charges are equal in energy, whatever barrier lies between them. A vertical level keeps the atoms of its first charge, and has no attraction between electron and hole. Each method's edges are its own highest filled and lowest empty levels of the same cell with nothing added. They can be tail states, and they and the film's own traps can lie on the miscoordinated atoms that a fast quench leaves. U is the level at which a charge gains an electron less that at which it loses one. A carrier counts as spread if under about half of it lies in a sphere of 15 atoms' volume. So small a cell can't hold a shallow, hydrogen-like state. A state with no unpaired electron is spin-restricted. Each method has its own state of each charge, which is the lowest that it found, except that one with a spread carrier has to be 0.7 eV lower to count. Charges that weren't tried can be lower, as the film itself can trap further carriers. A bond is any contact within 0.45 Å of the covalent radii's sum that no third atom bridges at over 80°. An atom's spin or share is that in its Voronoi cell.", "charges_tried": ["+2", "+1", "0"], "site": "1 of 6", "the_host_cells_atoms_by_number_of_bonds_in_r2scan": {"La": {"6": 1, "7": 9, "8": 8, "9": 2}, "O": {"2": 4, "3": 41, "4": 25}, "Si": {"4": 20}}, "structure_before_relaxing_made_from_the_r2scan_host": {"lattice_angstrom": [[11.653, -0.298, -0.091], [-0.302, 11.568, 0.179], [-0.093, 0.178, 11.72]], "positions_angstrom": {"La1": [3.05, 7.36, 1.51], "La2": [6.47, 0.7, 4.07], "La3": [3.47, 11.09, 6.94], "La4": [6.36, 5.7, 11.92], "La5": [8.95, 8.42, 9.09], "La6": [4.01, 3.7, 6.88], "La7": [3.03, 3.12, 10.58], "La8": [7.84, 4.84, 3.77], "La9": [9.63, 1.43, 6.59], "La10": [5.71, 7.01, 6.27], "La11": [9.17, 8.69, 0.76], "La12": [8.57, 8.97, 4.64], "La13": [1.83, 1.69, 4.44], "La14": [5.5, 8.92, 10.52], "La15": [0.8, 5.25, 5.15], "La16": [1.0, 9.19, 10.08], "La17": [8.25, 2.03, 0.75], "La18": [0.55, 9.43, 4.1], "La19": [9.4, 4.16, 9.6], "La20": [11.39, 0.55, 10.9], "O21": [3.84, 5.47, 2.42], "O22": [8.76, 4.33, 6.16], "O23": [4.44, 1.96, 8.68], "O24": [2.73, 4.1, 4.5], "O25": [10.22, 10.45, 3.8], "O26": [8.05, 2.73, 8.0], "O27": [0.82, 5.03, 11.79], "O28": [10.61, 6.12, 10.33], "O29": [3.31, 9.56, 11.32], "O30": [4.71, 10.83, 9.09], "O31": [1.0, 10.98, 5.93], "O32": [3.72, 4.87, 9.14], "O33": [5.69, 11.17, 6.44], "O34": [7.97, -0.02, 8.05], "O35": [0.23, 3.85, 2.39], "O36": [10.78, 2.97, 7.98], "O37": [6.52, 0.99, 10.16], "O38": [7.56, 9.22, 2.39], "O39": [1.23, 7.6, 6.42], "O40": [7.45, 6.61, 2.19], "O41": [8.63, 6.14, 8.18], "O42": [8.06, 11.12, 5.7], "O43": [10.46, 9.49, 10.63], "O44": [6.14, 7.95, 4.11], "O45": [10.28, 7.98, 2.83], "O46": [1.17, 2.32, 9.37], "O47": [5.41, 7.98, 1.34], "O48": [3.39, 6.13, 6.46], "O49": [8.51, 0.49, 2.81], "O50": [10.4, 10.99, 7.6], "O51": [1.55, 3.96, 7.16], "O52": [1.65, 11.4, 3.25], "O53": [1.45, 2.31, 0.5], "O54": [10.66, 6.03, 1.2], "O55": [1.34, 11.13, 11.65], "O56": [3.66, 11.09, 1.59], "O57": [4.09, 11.18, 4.22], "O58": [7.81, 4.11, 11.17], "O59": [0.66, 1.55, 6.87], "O60": [7.17, 2.53, 5.49], "O61": [6.12, 1.41, 1.72], "O62": [10.69, 6.03, 6.61], "O63": [3.95, 0.71, 10.83], "O64": [10.16, -0.5, 1.01], "O65": [0.85, 6.93, 3.27], "O66": [4.82, 3.41, 0.33], "O67": [7.3, 9.07, 7.2], "O68": [8.18, 6.73, 5.61], "O69": [11.04, 1.25, 2.76], "O70": [9.22, 3.16, 2.77], "O71": [10.53, 2.89, 11.73], "O72": [5.28, 4.91, 4.62], "O73": [1.35, 10.97, 8.48], "O74": [6.67, 3.88, 2.0], "O75": [4.08, 6.75, 11.0], "O76": [11.21, 8.07, 8.29], "O77": [10.62, 8.46, 5.73], "O78": [5.19, 7.18, 8.74], "O79": [3.65, 8.7, 6.68], "O80": [7.6, 7.63, 10.94], "O81": [2.58, 7.3, 8.74], "O82": [3.49, 1.66, 5.88], "O83": [9.09, 1.1, 10.24], "O84": [4.41, 2.93, 3.01], "O85": [7.55, 10.25, 10.46], "O86": [6.26, 4.59, 7.09], "O87": [11.2, 2.86, 4.73], "O88": [2.76, 9.1, 3.09], "O89": [10.27, 5.47, 3.82], "O90": [0.98, 7.61, 11.83], "Si91": [9.04, 5.86, 6.67], "Si92": [5.41, 2.85, 1.72], "Si93": [0.38, 3.47, 0.78], "Si94": [0.31, 11.45, 7.35], "Si95": [5.01, 0.74, 9.56], "Si96": [6.53, 7.95, 2.53], "Si97": [10.01, -0.03, 2.56], "Si98": [7.11, 10.66, 6.96], "Si99": [7.39, 3.51, 6.77], "Si100": [7.89, 0.19, 9.69], "Si101": [11.33, 7.54, 6.81], "Si102": [3.9, 6.44, 9.42], "Si103": [0.68, 2.85, 7.93], "Si104": [2.75, 7.46, 7.09], "Si105": [-0.1, 6.41, 11.7], "Si106": [10.93, 6.48, 2.76], "Si107": [3.11, 10.69, 3.06], "Si108": [4.08, 4.46, 3.64], "Si109": [2.93, 11.05, 11.85], "Si110": [10.71, 2.8, 3.18]}}, "gap_in_hse06_ev": 6.17, "gap_in_r2scan_ev": 4.92, "levels": [{"charges": "+2/+1", "above_valence_edge_in_hse06_ev": 2.53, "below_conduction_edge_in_hse06_ev": 3.64, "above_valence_edge_in_r2scan_ev": 1.64}, {"charges": "+1/0", "above_valence_edge_in_hse06_ev": 0.81, "below_conduction_edge_in_hse06_ev": 5.35, "above_valence_edge_in_r2scan_ev": 0.15}, {"charges": "+2/0", "above_valence_edge_in_hse06_ev": 1.67, "below_conduction_edge_in_hse06_ev": 4.49, "above_valence_edge_in_r2scan_ev": 0.89}], "vertical_levels": [{"from_charge": "+1", "to_charge": "0", "above_valence_edge_in_hse06_ev": 2.61, "below_conduction_edge_in_hse06_ev": 3.55}], "u_by_charge_in_hse06_ev": {"+1": -1.71}, "states_in_hse06": [{"charge": "+2", "unpaired_electrons": 0, "carriers": "bound", "lowest_of_the_charges_tried_at_fermi_levels": "below 1.67 eV", "correction_included_in_hse06_ev": 0.37, "new_bonds_between_anions": ["O80–O85 at 1.47 Å"], "trapped_pairs": [{"what": "two holes, in a new bond", "mainly_on": [{"atom": "O80", "bonds": "O at 1.47, La at 2.49, La at 2.51, La at 3.16 Å"}, {"atom": "O85", "bonds": "O at 1.47, La at 2.38, La at 2.49, La at 2.51 Å"}]}], "other_minima": [{"uncorrected_energy_over_this_in_hse06_ev": 2.02, "unpaired_electrons": 0}], "unpaired_electrons_tried_in_either_method": [0], "starts": {"HSE06": 2, "r²SCAN": 26}, "largest_force_ev_per_angstrom": 0.035, "relaxed_positions_of_atoms_that_moved_over_0.15_angstrom": {"La2": [6.43, 0.85, 4.05], "La4": [6.23, 5.62, 11.95], "La5": [9.08, 9.05, 8.85], "La9": [9.79, 1.43, 6.26], "La11": [9.36, 8.89, 0.82], "La14": [5.32, 8.91, 10.41], "La19": [9.53, 4.3, 9.63], "O22": [8.76, 4.39, 6.99], "O23": [4.24, 1.92, 8.65], "O25": [10.11, 10.33, 3.6], "O26": [7.79, 2.33, 8.01], "O27": [1.03, 4.99, 11.94], "O28": [10.91, 5.94, 10.31], "O30": [4.56, 10.8, 9.06], "O33": [5.71, 11.56, 6.55], "O34": [8.02, -0.21, 8.15], "O35": [0.29, 3.73, 2.45], "O36": [10.67, 2.76, 8.0], "O37": [6.42, 1.05, 9.95], "O40": [7.49, 6.52, 2.05], "O41": [8.67, 6.68, 8.3], "O43": [10.51, 9.75, 10.6], "O44": [6.24, 7.8, 4.02], "O54": [10.79, 5.95, 1.19], "O57": [4.26, 11.05, 4.22], "O60": [7.53, 2.74, 5.44], "O64": [10.09, -0.22, 0.98], "O67": [7.15, 9.17, 6.97], "O68": [8.13, 6.56, 5.66], "O69": [10.96, 1.21, 3.08], "O80": [7.78, 8.12, 10.78], "O83": [8.98, 1.36, 10.15], "O85": [7.57, 9.57, 10.78], "O86": [6.14, 4.39, 7.23], "O87": [11.11, 2.98, 4.8], "Si91": [8.99, 6.01, 6.91], "Si95": [4.87, 0.72, 9.5], "Si98": [7.05, 10.78, 6.89], "Si100": [7.8, 1.12, 9.11], "Si105": [0.09, 6.34, 11.74]}}, {"charge": "+1", "unpaired_electrons": 1, "carriers": "bound", "correction_included_in_hse06_ev": 0.11, "atoms_with_most_spin": [{"atom": "O80", "spin": 0.92, "bonds": "La at 2.57, La at 2.62, La at 2.66, La at 2.93 Å"}], "other_minima": [{"uncorrected_energy_over_this_in_hse06_ev": 0.11, "unpaired_electrons": 1}], "unpaired_electrons_tried_in_either_method": [1], "starts": {"HSE06": 6, "r²SCAN": 7}, "largest_force_ev_per_angstrom": 0.018, "relaxed_positions_of_atoms_that_moved_over_0.15_angstrom": {"La4": [6.18, 5.62, 12.02], "La5": [9.12, 8.86, 8.81], "La11": [9.37, 8.71, 0.73], "La14": [5.38, 8.9, 10.42], "La19": [9.35, 4.34, 9.54], "O33": [5.7, 11.42, 6.52], "O34": [8.05, -0.15, 8.11], "O38": [7.68, 9.12, 2.29], "O41": [8.68, 6.39, 8.16], "O52": [1.75, 11.42, 3.38], "O57": [4.24, 11.1, 4.23], "O60": [7.26, 2.62, 5.41], "O64": [10.33, -0.61, 1.05], "O67": [7.21, 9.13, 7.05], "O80": [7.75, 7.73, 10.73], "O83": [9.05, 0.97, 10.36]}}, {"charge": "0", "unpaired_electrons": 0, "lowest_of_the_charges_tried_at_fermi_levels": "above 1.67 eV", "unpaired_electrons_tried_in_either_method": [0], "starts": {"HSE06": 2, "r²SCAN": 3}, "largest_force_ev_per_angstrom": 0.043}]}